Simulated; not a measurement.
{"formula": "Zn2VN3", "space_group": "Cmc2_1", "property": "point defect", "of": {"defect": "interstitial N"}, "method": {"name": "HSE06 supercell at one k-point, with the atoms held where r²SCAN left them after a search in PBEsol, and corrected for its size", "program": "VASP 6.6.1, with our DFT code for the band gap and the permittivities, and pydefect 0.10.1 for the correction"}, "notes": ["Charges from +3 to −3 were calculated, in a supercell of 72 atoms whose images lie 9.5 Å apart. There, at one mean-value k-point, away from Γ, VASP relaxed 26 defect structures with PBEsol, and then, with r²SCAN, the best at each charge that the defect held. A relaxation stops, often at its first step in the second functional, once it is predicted to gain under 4 meV more in the first or 8 meV in the second, and that gain is counted. One that runs out of steps may have up to 50 meV left. The size correction (after Kumagai and Oba) uses a static permittivity of 14.6 to 17.3 by axis.", "Each charge's spin was chosen at a k-point that splits degenerate levels, and in PBEsol unless another came close there, so a higher one may be the true one. Only its likeliest places were calculated, so a lower one may have been missed. Only the nearest neighbours are listed, so longer bonds may be left out.", "The remaining notes are on the crystal's structure and ground state.", "The gap in r²SCAN is typically 20 to 30% too narrow, by our tests."], "caution": "Some of these results are doubtful; see the notes after them.", "values": {"host_band_gap_eV": 2.35, "stable_charges": [2, 1, 0, -1], "transition_levels": [{"charges": "+2/+1", "above_valence_band_eV": 0.38, "below_conduction_band_eV": 1.97}, {"charges": "+1/0", "above_valence_band_eV": 1.54, "below_conduction_band_eV": 0.81}, {"charges": "0/-1", "above_valence_band_eV": 1.86, "below_conduction_band_eV": 0.49}]}, "structure": {"cell": {"a": 9.475, "b": 5.555, "c": 5.225}, "sites": [["Zn", "8b", 0.1665, 0.1642, 0], ["V", "4a", 0, 0.337, 0.4885], ["N", "4a", 0, 0.3548, 0.8453], ["N", "8b", 0.1524, 0.1803, 0.3869]], "relaxed_in": "r²SCAN", "starting_structure": "a calculated one from the Materials Project"}, "ground_state": {"method": "r²SCAN", "program": "our DFT code", "energy_above_hull_meV_per_atom": 0, "magnetic_order": "none"}, "notes_on_the_results": {"notes": ["VASP then ran HSE06 on five of the defect's structures and on the perfect cell, with the atoms held. Those are the states that were stable in r²SCAN or might become so, and the hybrid hasn't tested any other charge. The valence-band top is the perfect cell's highest level, moved by r²SCAN's step from its k-point to the true top, and the gap of 2.3 eV is HSE06's by our DFT code.", "As the Fermi level rises through the gap, the defect's charge goes from +2 to +1, then 0, then −1. (+2/+1) lies 0.38 eV above the valence-band top and 1.97 eV below the conduction-band bottom. (+1/0) lies 1.54 eV above the valence-band top and 0.81 eV below the conduction-band bottom. (0/−1) lies 1.86 eV above the valence-band top and 0.49 eV below the conduction-band bottom.", "Counting from the valence-band top, the study from r²SCAN's energies, in the same gap, has (+2/+1) at 0.54 eV; (+1/0) at 1.43 eV; (0/−1) at 1.84 eV.", "At a charge of −1, it has 1 N at 1.35 Å. At a charge of 0, with one unpaired electron and 56% of the atoms' spin on two N, it has 1 N at 1.31 Å. At a charge of +1, it has 1 N at 1.22 Å. At a charge of +2, with one unpaired electron and 76% of the atoms' spin on three N and one V, it has 1 N at 1.18 Å.", "At a charge of +3, HSE06 leaves a force of 1.6 eV/Å, net of any in the perfect cell, on an atom of a localised state that misses being stable by 0.44 eV, so that state might gain up to some tenths of an eV by relaxing."], "on_the_method": {"known_error": "This sort of defect wasn't checked systematically, but donors' levels deeper than 0.1 eV were 0.3 eV from measured ones on average, and anion vacancies' 0.5 eV."}}, "run_times": {"this_property": ["Our DFT code, r²SCAN single point (12 atoms, 72 k-points): 14 s on 4 vCPUs (Intel Xeon).", "Our DFT code, HSE06 single point with band energies (12 atoms, 5×5×5 k-mesh, bands at 5 k-points): 86 s on 16 vCPUs (AMD EPYC).", "Our DFT code, r²SCAN single point with band energies (12 atoms, 126 k-points, bands at 4 k-points): 11 s on 4 vCPUs (Intel Xeon 6975P-C).", "Our DFT code, r²SCAN DFPT Γ-point phonons, permittivity and Born charges with their ground state (12 atoms, 5×5×5 k-mesh, further k-points of its own for the field's response): 2.1 min on 4 vCPUs (Intel Xeon 6975P-C).", "pydefect, finite-size charge corrections, 34 runs: 2 to 3 s each on 4 vCPUs, summing to 73 s.", "Its runs, timed or not, include those on the perfect crystal, and the semilocal search for the defect's structures."]}}